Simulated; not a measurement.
{"formula": "Ni2V3W(PO4)6", "space_group": "P1", "property": "effective masses", "method": {"name": "r²SCAN+U without spin–orbit coupling or phonons, as the bare bands' conductivity masses, averaged over each edge's carriers at 300 K", "program": "The DFT code and BoltzTraP2 26.3.1"}, "notes": ["A carrier's mass is the harmonic mean over directions.", "The distance to the next band is the least at one k-point, among the states within 0.1 eV of the edge.", "A density-of-states mass is that of one band with both spins which would hold as many carriers.", "Spin–orbit coupling on its heavy atoms can change the masses markedly.", "The moments are held in their order, which a real crystal may have lost at 300 K. Another order, even of nearly the same energy, can halve or double a heavy mass.", "Values are capped at 50 mₑ. A heavier mass is only rough, and the interpolation's noise can make it far too light.", "These masses can depend strongly on the U, and with the same U two codes differed by a quarter in one of our tests. Real carriers in such a crystal may hop as small polarons, which are left out.", "Coordinates of k are in the reciprocal axes of the conventional cell.", "The remaining notes are on the crystal's structure and ground state.", "The gap in r²SCAN+U may be too narrow, but a U on Mo or W can also open a gap in a crystal that is really a metal.", "The magnetic orders were compared without spin–orbit coupling, which is strong on W, and can change which is lowest.", "r²SCAN+U can choose the wrong magnetic order, or give one to a crystal that really has none.", "With a U, an order of the d orbitals can distort a crystal far more than it really does."], "caution": "Some of these results are doubtful; see the notes after them.", "values": {"electron_mass_mₑ": "over 50", "electron_masses_by_direction_mₑ": {"at 8° from b": 35, "along [10−1]": "over 50", "at 7° from [1−11]": "over 50"}, "electron_density_of_states_mass_mₑ": 14, "effective_density_of_conduction_states_at_300_K_per_cm3": 1.3e+21, "conduction_bottom_at": "Γ", "distance_to_the_next_conduction_band_of_its_spin_eV": 0.0, "distance_to_the_conduction_bottom_of_the_other_spin_eV": 0.11, "hole_mass_mₑ": 19, "hole_masses_by_direction_mₑ": {"at 4° from c": 9.7, "at 25° from [11−1]": 27, "at 12° from the normal to the ac plane": "over 50"}, "hole_density_of_states_mass_mₑ": 8.1, "effective_density_of_valence_states_at_300_K_per_cm3": 5.8e+20, "valence_top_at": "zone-boundary point k = (0.5, 0, 0.5)", "distance_to_the_next_valence_band_of_its_spin_eV": 0.13, "distance_to_the_valence_top_of_the_other_spin_eV": 0.06}, "structure": {"cell": {"a": 8.39, "b": 8.449, "c": 8.468, "alpha": 60.9, "beta": 61.32, "gamma": 61.31}, "sites": [["Ni", "1a", 0, 0, 0], ["Ni", "1a", 0.4996, 0.4997, 0.496], ["V", "1a", 0.1444, 0.1406, 0.1404], ["V", "1a", 0.3575, 0.3603, 0.3605], ["V", "1a", 0.8582, 0.8624, 0.8593], ["W", "1a", 0.6446, 0.6441, 0.6432], ["P", "1a", 0.0514, 0.7552, 0.4542], ["P", "1a", 0.2468, 0.5449, 0.9619], ["P", "1a", 0.4538, 0.0492, 0.7524], ["P", "1a", 0.5463, 0.9628, 0.2471], ["P", "1a", 0.7545, 0.4547, 0.0491], ["P", "1a", 0.961, 0.2482, 0.5439], ["O", "1a", 0.0001, 0.8241, 0.6096], ["O", "1a", 0.0567, 0.9101, 0.2564], ["O", "1a", 0.0918, 0.7436, 0.9417], ["O", "1a", 0.111, 0.324, 0.506], ["O", "1a", 0.1888, 0.3869, 0.9909], ["O", "1a", 0.2463, 0.5954, 0.4414], ["O", "1a", 0.257, 0.0546, 0.9059], ["O", "1a", 0.3203, 0.5043, 0.1131], ["O", "1a", 0.3893, 0.9928, 0.1854], ["O", "1a", 0.4111, 0.5658, 0.7594], ["O", "1a", 0.4439, 0.244, 0.5909], ["O", "1a", 0.5008, 0.889, 0.6785], ["O", "1a", 0.5038, 0.1119, 0.3217], ["O", "1a", 0.5641, 0.7585, 0.4119], ["O", "1a", 0.5933, 0.4427, 0.2428], ["O", "1a", 0.6103, 0.0009, 0.8232], ["O", "1a", 0.6794, 0.5001, 0.8889], ["O", "1a", 0.7457, 0.9419, 0.094], ["O", "1a", 0.757, 0.4121, 0.5655], ["O", "1a", 0.8228, 0.6125, 0.9992], ["O", "1a", 0.8899, 0.6803, 0.4984], ["O", "1a", 0.9097, 0.2583, 0.0548], ["O", "1a", 0.9416, 0.0928, 0.7435], ["O", "1a", 0.992, 0.1922, 0.3863]], "relaxed_in": "r²SCAN+U (U = 2.4 eV on Ni, 1 eV on V and 3 eV on W)", "starting_structure": "a calculated one from the Materials Project"}, "ground_state": {"method": "r²SCAN+U", "program": "dft", "energy_above_hull_meV_per_atom": 36, "magnetic_order": "ferrimagnetic", "kind_of_order_is_decided_in_this_method": false}, "notes_on_the_results": {"notes": ["Electrons, whose edge lies at Γ: 34.7 mₑ at 8° from b, 79 along [10−1] and 130 at 7° from [1−11], with a harmonic mean of 61. Their density-of-states mass, that of one band with both spins which would hold as many carriers as all their valleys do, is 13.9 mₑ. At the edge's own wavevector, the next band of its spin lies 0.02 eV higher. Among the states within 0.1 eV of the edge, that vertical distance falls to zero. The other spin's edge lies about 0.11 eV higher.", "Holes, whose edge lies at the zone-boundary point k = (0.5, 0, 0.5): 9.67 mₑ at 4° from c, 27.0 at 25° from [11−1] and 66 at 12° from the normal to the ac plane, with a harmonic mean of 19.3. Their density-of-states mass, that of one band with both spins which would hold as many carriers as all their valleys do, is 8.10 mₑ. At the edge's own wavevector, the next band of its spin lies 0.24 eV lower. Among the states within 0.1 eV of the edge, that vertical distance falls to about 0.13 eV. The other spin's edge lies about 0.06 eV lower.", "HSE06 puts the valence top at zone-boundary point k = (0.5, 0.5, 0), so the holes' masses may differ from these.", "The remaining notes are on the crystal's structure and ground state.", "The crystal's structure is within 0.1 Å of space group R3.", "The crystal's relaxation began in space group R3 with 36 atoms in the primitive cell, and didn't keep that symmetry.", "The magnetic order is undecided, since the lowest states are too close to rank with confidence.", "The ground state's band edges weren't searched for again with spin–orbit coupling, so its gap with that may be too wide."], "on_the_method": {"known_error": "We have no test on magnets or on bands as narrow as its electrons' and holes', whose masses depend strongly on the functional and the U, and whose real carriers often hop as small polarons."}}, "run_times": {"this_property": ["r²SCAN+U single point with band energies, 5 runs (36 atoms, 120 k-points, spin-polarised): from 1.7 min (bands at 1 k-point) to 6.9 min (bands at 320 k-points) on 16 vCPUs (AMD EPYC), summing to 23 min.", "BoltzTraP2, band interpolation and Boltzmann transport (36 atoms, 13 bands, 323 irreducible k-points): 6 s on 4 vCPUs (AMD EPYC).", "Together these used 6.1 vCPU-hours."]}}